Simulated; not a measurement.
{"conductor": "Cu (fcc)", "boundary": "Σ9 (221)[1-10] symmetric tilt boundary", "disorientation_deg": 38.9, "guest": "Sc", "series": ["The resistance that guests add to the Σ9 (221)[1-10] symmetric tilt boundary of Cu (fcc)", "The resistance that Sc adds to conductors' grain boundaries"], "method": "Landauer transmission at zero bias between two semi-infinite perfect crystals, from plane-wave PAW DFT in our DFT code, in r²SCAN, PBEsol and LAK (the meta-GGA of Lebeda, Aschebrock and Kümmel), all on one structure. The junction's potential comes from a slab of 80 atoms, with about 15 Å or more of each crystal, k-points that span 38 Å or more, a Gaussian smearing of 0.1 eV and no search for lower electronic states. Each crystal's potential comes from a bulk run of its own. The plane waves fade out smoothly around 450 eV in r²SCAN, 360 eV in PBEsol and 570 eV in LAK. The conductance per area, G, is averaged over the electrons' energies at 300 K, with the atoms at rest, and is summed over 1,018 inequivalent k-points in r²SCAN, which the program refined. With G₁ and G₂ the perfect crystals' ballistic conductances, the specific resistance is 1/G − (1/G₁ + 1/G₂)/2, a formula that takes the arriving electrons' directions to be randomised. 1 fΩ m² is 10⁻¹⁵ Ω m². Those sizes and methods are of the cell with 5.21 guests per nm². The clean boundary has the same cutoffs, in its own repeat.", "structure_found_by": "The clean boundary is flat, ordered and at 0 K. 1,177 trials on interatomic potentials, ranked by the learned potential PET-MAD, proposed its forms. r²SCAN relaxed the best in a periodic bicrystal, whose boundaries are about 12 Å apart, and this is the lowest that ended soundly, or the simplest that ties with it. It was then set between two perfect crystals at r²SCAN's lattice, which were held at the offset of that bicrystal's grains, and r²SCAN relaxed the 18 Å between them again, in a slab with about 7 Å or more of each. At 1.3 guests per nm², a learned potential proposed the guest's sites, r²SCAN relaxed 6 of them, and the lowest sound one was taken. Each denser cell starts from that site in a smaller repeat, with no new search, so it needn't be the lowest form at its coverage, and whether it would form wasn't calculated. Every cell was relaxed as a bicrystal with guests at one of its two boundaries, whose grains could part and slide, and then between perfect crystals as the clean one was. The guests are an ordered array, and not a random one. The dilute guest had no moment over 0.1 μB, so no cell has spin.", "tests": "On 15 ordered grain boundaries in 11 conductors, 25 Å of each crystal in the slab changed the resistance by at most 0.5%. Relaxing a region about 10 Å thicker around each of those boundaries changed its resistance by at most 2%. As a second code, SIESTA with TBtrans repeated 200 of our smaller ordered boundaries in PBEsol, on the same structures and by the same formula. Of those, 95 had a guest, and 183 were drawn at random. It gave no result on 2 more. Our DFT code's whole resistance differed from SIESTA's by a median 1.3%, and by at most 20%. In seven null tests, in which the guest was the host's own atom in a shaken supercell, the resistance came within 1.5% of the clean boundary's, and our margin for a real change is twice that. Without the refined run, what the guests add in the main method moved by a median 0.2% of the clean boundary's resistance, and by at most 3%, in 51 cells of 19 cases. A null test at copper's coherent twin was then 3.6% off, so without that run the margin is 7% at a boundary that reflects under a tenth.", "lab_check": "We found no usable measurement of what a known amount of an impurity adds to a boundary's resistance. On elemental metals' clean boundaries this method missed its lab check, as in earlier studies, since real polycrystals resisted up to several times as much.", "the_dilute_site": {"about": "In r²SCAN, PBEsol and RPBE, on r²SCAN's structures, scaled to each method's lattice, at a fixed length and at 0 K. A negative energy favours the boundary over the guest's lowest site in the bulk. In 20 tests, twice the area moved such an energy by about 0.04 eV on average (3 to 6% of the mean size), and by 0.2 eV at most. The lab check above isn't of these energies.", "sort": "in place of Cu", "distance_from_the_boundary's_plane_A": 0.59, "segregation_energy_eV": {"r²SCAN": -0.62, "PBEsol": -0.62, "RPBE": -0.51}}, "by_coverage": [{"guests_per_nm2": 1.3, "guests'_spacing_along_their_rows_and_between_those_A": [9.1, 8.4], "doubts": ["Some of these results are doubtful; see the notes after them."], "results": {"r²SCAN": {"specific_resistance_fOhm_m2": 0.315, "conductance_per_fOhm_m2": 0.8386, "perfect_crystal's_ballistic_conductance_per_fOhm_m2": 1.14, "percent_of_channels_reflected": 26.4, "program's_estimate_of_the_k_sum's_error_in_the_conductance_percent": 0.6}, "PBEsol": {"specific_resistance_fOhm_m2": 0.314, "conductance_per_fOhm_m2": 0.8396, "perfect_crystal's_ballistic_conductance_per_fOhm_m2": 1.14, "percent_of_channels_reflected": 26.4, "program's_estimate_of_the_k_sum's_error_in_the_conductance_percent": 0.7}, "LAK": {"specific_resistance_fOhm_m2": 0.321, "conductance_per_fOhm_m2": 0.8338, "perfect_crystal's_ballistic_conductance_per_fOhm_m2": 1.14, "percent_of_channels_reflected": 26.7, "program's_estimate_of_the_k_sum's_error_in_the_conductance_percent": 0.7}}, "clean_boundary's_specific_resistance_fOhm_m2": {"r²SCAN": 0.25, "PBEsol": 0.247, "LAK": 0.255}, "added_resistance_fOhm_m2": {"r²SCAN": 0.065, "PBEsol": 0.067, "LAK": 0.066}, "added_as_percent_of_the_clean": {"r²SCAN": 26, "PBEsol": 27, "LAK": 26}, "agreement": "All 3 methods with a value have it raise the resistance, by 26% to 27%.", "in_r²SCAN": {"guest's_neighbours_within_1.25_times_its_shortest_bonds_A": {"Cu": [2.47, 2.59, 2.59, 2.65, 2.65, 2.72, 2.76, 2.76, 2.86, 2.86, 2.95, 3.07, 3.08]}, "widening_over_the_clean_boundary_A": 0.06, "grains'_slide_from_the_start_A": 0.07, "largest_change_in_a_distance_under_3.5_A_from_the_start_A": 0.06, "guest's_Bader_charge_e": 1.58}, "notes_on_the_results": {"doubts": ["In r²SCAN and PBEsol and LAK this cell or the clean one lacks the second, refined self-consistent run, so their difference is less sure."]}}, {"guests_per_nm2": 2.61, "guests'_spacing_along_their_rows_and_between_those_A": [5.1, 7.6], "doubts": ["Some of these results are doubtful; see the notes after them."], "results": {"r²SCAN": {"specific_resistance_fOhm_m2": 0.369, "conductance_per_fOhm_m2": 0.8021, "perfect_crystal's_ballistic_conductance_per_fOhm_m2": 1.14, "percent_of_channels_reflected": 29.6, "program's_estimate_of_the_k_sum's_error_in_the_conductance_percent": 0.5}, "PBEsol": {"specific_resistance_fOhm_m2": 0.37, "conductance_per_fOhm_m2": 0.8018, "perfect_crystal's_ballistic_conductance_per_fOhm_m2": 1.14, "percent_of_channels_reflected": 29.7, "program's_estimate_of_the_k_sum's_error_in_the_conductance_percent": 0.5}, "LAK": {"specific_resistance_fOhm_m2": 0.376, "conductance_per_fOhm_m2": 0.7968, "perfect_crystal's_ballistic_conductance_per_fOhm_m2": 1.14, "percent_of_channels_reflected": 30.0, "program's_estimate_of_the_k_sum's_error_in_the_conductance_percent": 0.4}}, "clean_boundary's_specific_resistance_fOhm_m2": {"r²SCAN": 0.25, "PBEsol": 0.247, "LAK": 0.255}, "added_resistance_fOhm_m2": {"r²SCAN": 0.119, "PBEsol": 0.124, "LAK": 0.121}, "added_as_percent_of_the_clean": {"r²SCAN": 48, "PBEsol": 50, "LAK": 48}, "agreement": "All 3 methods with a value have it raise the resistance, by 48% to 50%.", "in_r²SCAN": {"guest's_neighbours_within_1.25_times_its_shortest_bonds_A": {"Cu": [2.47, 2.61, 2.61, 2.61, 2.61, 2.65, 2.76, 2.77, 2.99, 2.99, 3.03, 3.03, 3.04]}, "widening_over_the_clean_boundary_A": 0.17, "grains'_slide_from_the_start_A": 0.26, "largest_change_in_a_distance_under_3.5_A_from_the_start_A": 0.65, "guest's_Bader_charge_e": 1.58}, "notes_on_the_results": {"doubts": ["From its start at the searched site the grains slid by 0.3 Å, and neighbours' distances changed by up to 0.7 Å. So the boundary has changed its form, and the added resistance includes that.", "In r²SCAN and PBEsol and LAK this cell or the clean one lacks the second, refined self-consistent run, so their difference is less sure."]}}, {"guests_per_nm2": 5.21, "guests'_spacing_along_their_rows_and_between_those_A": [2.5, 7.6], "doubts": ["Some of these results are doubtful; see the notes after them."], "results": {"r²SCAN": {"specific_resistance_fOhm_m2": 0.505, "conductance_per_fOhm_m2": 0.724, "perfect_crystal's_ballistic_conductance_per_fOhm_m2": 1.14, "percent_of_channels_reflected": 36.5, "program's_estimate_of_the_k_sum's_error_in_the_conductance_percent": 0.6}, "PBEsol": {"specific_resistance_fOhm_m2": 0.485, "conductance_per_fOhm_m2": 0.7346, "perfect_crystal's_ballistic_conductance_per_fOhm_m2": 1.14, "percent_of_channels_reflected": 35.7, "program's_estimate_of_the_k_sum's_error_in_the_conductance_percent": 0.6}, "LAK": {"specific_resistance_fOhm_m2": 0.524, "conductance_per_fOhm_m2": 0.7132, "perfect_crystal's_ballistic_conductance_per_fOhm_m2": 1.14, "percent_of_channels_reflected": 37.4, "program's_estimate_of_the_k_sum's_error_in_the_conductance_percent": 0.6}}, "clean_boundary's_specific_resistance_fOhm_m2": {"r²SCAN": 0.25, "PBEsol": 0.247, "LAK": 0.255}, "added_resistance_fOhm_m2": {"r²SCAN": 0.255, "PBEsol": 0.239, "LAK": 0.27}, "added_as_percent_of_the_clean": {"r²SCAN": 102, "PBEsol": 97, "LAK": 106}, "agreement": "All 3 methods with a value have it raise the resistance, by 97% to 106%.", "in_r²SCAN": {"guest's_neighbours_within_1.25_times_its_shortest_bonds_A": {"Sc": [2.53, 2.53], "Cu": [2.79, 2.79, 2.82, 2.83, 2.83, 2.83, 2.88, 2.89, 2.89, 2.89, 2.97, 2.97]}, "widening_over_the_clean_boundary_A": 0.3, "grains'_slide_from_the_start_A": 1.35, "largest_change_in_a_distance_under_3.5_A_from_the_start_A": 1.0, "guest's_Bader_charge_e": 1.27}, "notes_on_the_results": {"doubts": ["From its start at the searched site the grains slid by 1.4 Å, and neighbours' distances changed by up to 1.0 Å. So the boundary has changed its form, and the added resistance includes that.", "In r²SCAN and PBEsol and LAK this cell or the clean one lacks the second, refined self-consistent run, so their difference is less sure."]}}], "the_boundary": {"about": "In r²SCAN, for the clean boundary in the periodic bicrystal. A bond joins atoms within 3.05 Å. An atom is disturbed if its neighbours lie, as a root mean square, over a tenth of the shortest bond from their places in either grain.", "lattice_constants_A": [3.576, 3.576, 3.576], "energy_J_m2": 0.876, "excess_volume_A3_per_A2": 0.25, "repeat's_area_A2": 19.2, "the_boundary's_plane_is": "a glide plane", "disturbed_atoms_per_nm2": 41.7, "net_bonds_missing_per_nm2": 31.3, "shortest_distances_A": {"bicrystal": {"Cu–Cu": 2.36}, "bulk": {"Cu–Cu": 2.53}}}, "structure_at_5.21_guests_per_nm2": {"guest's_place_among_the_atoms_between_counted_from_0": 14, "repeat_in_the_plane_A": [[2.5284, 0.0, 0.0], [0.0, 7.5851, 0.0]], "lower_crystal": {"fills_the_heights_below_A": 3.11, "vectors_A": [[-2.5284, 0.0, 0.0], [0.0, -7.5851, 0.0], [1.2642, 2.107, 0.5959]], "atoms_A": [["Cu", -0.008, 6.728, 6.387]]}, "atoms_between_A": [["Cu", 1.256, 3.775, 3.412], ["Cu", 2.52, 5.891, 3.997], ["Cu", 1.255, 0.411, 4.605], ["Cu", 2.519, 2.5, 5.202], ["Cu", 1.255, 4.63, 5.774], ["Cu", 2.518, 6.747, 6.383], ["Cu", 1.254, 1.236, 7.033], ["Cu", 2.518, 3.344, 7.54], ["Cu", 1.253, 5.494, 8.129], ["Cu", 2.517, 0.003, 8.872], ["Cu", 1.252, 2.086, 9.449], ["Cu", 2.516, 4.19, 9.829], ["Cu", 1.252, 6.188, 10.54], ["Cu", 1.25, 3.324, 11.722], ["Sc", 2.514, 0.832, 11.728], ["Cu", 1.247, 6.182, 12.91], ["Cu", 2.512, 4.183, 13.617], ["Cu", 1.247, 2.081, 13.999], ["Cu", 2.51, 7.581, 14.576], ["Cu", 1.246, 5.487, 15.318], ["Cu", 2.51, 3.338, 15.905], ["Cu", 1.245, 1.229, 16.411], ["Cu", 2.509, 6.739, 17.065], ["Cu", 1.244, 4.62, 17.672], ["Cu", 2.508, 2.49, 18.241], ["Cu", 1.244, 0.402, 18.841], ["Cu", 2.507, 5.879, 19.449], ["Cu", 1.243, 3.763, 20.034], ["Cu", 2.507, 1.66, 20.634], ["Cu", 1.242, 7.14, 21.229]], "upper_crystal": {"fills_the_heights_above_A": 21.527, "vectors_A": [[2.5284, 0.0, 0.0], [0.0, 7.5851, 0.0], [-1.2642, -2.107, 0.5959]], "atoms_A": [["Cu", -0.023, 2.5, 18.249]]}}, "run_times": ["r²SCAN relaxation between two leads, in our DFT code (54 atoms): 12 s on one H200.", "r²SCAN relaxation of a bicrystal and its third vector, in our DFT code, 2 runs (80 to 160 atoms): 148 to 296 s each on 32 vCPUs (AMD EPYC 9755, Intel Xeon).", "r²SCAN relaxation of a bicrystal and its third vector, in our DFT code, 2 runs (80 to 160 atoms): 10 s each on one H200.", "r²SCAN relaxation between two leads, in our DFT code, 3 runs (54 to 216 atoms): 87 to 550 s each on 32 vCPUs (AMD EPYC 9755, Intel Xeon).", "r²SCAN transmission in our DFT code (320 atoms): 381 s on one H100.", "PBEsol transmission in our DFT code (320 atoms): 291 s on one H100.", "LAK transmission in our DFT code (320 atoms): 561 s on one H100.", "r²SCAN transmission in our DFT code, 3 runs (80 to 160 atoms): 237 to 5,673 s each on 32 vCPUs (AMD EPYC, Intel Xeon).", "PBEsol transmission in our DFT code, 3 runs (80 to 160 atoms): 201 to 3,129 s each on 32 vCPUs (AMD EPYC, Intel Xeon).", "LAK transmission in our DFT code, 3 runs (80 to 160 atoms): 706 to 5,436 s each on 32 vCPUs (AMD EPYC, Intel Xeon).", "r²SCAN relaxation of a bicrystal and its third vector, in our DFT code, 2 runs (40 atoms): 14 to 256 s each on 16 vCPUs (AMD EPYC, Intel Xeon Platinum 8488C)."]}